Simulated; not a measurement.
{"formula": "Rb2LaF6", "space_group": "P-62m", "property": "optical response and colour of a metal", "method": {"name": "r²SCAN", "program": "dft", "known_error": "In our tests on 21 metals, its reflectance near 633 nm missed the measured one by 4 percentage points in the median, but by 19 to 28 in copper, TiN and AuAl₂, and in an earlier test by 38 in VN."}, "notes": ["The spectrum is that of independent particles, without local fields or spin–orbit coupling. The free electrons' damping isn't calculated, but taken as 0.1 eV. The transitions between bands are smeared by 0.1 eV, and their lifetimes, which would smooth peaks and dips, are left out.", "A reflectance is a flat surface's at normal incidence, and the colour is that of its mirror reflection in daylight. They and ε are means over polarisations. The film is free-standing and has that mean ε, and the sunlight is AM1.5G. The sphere is far smaller than the wavelength, and a value for a range is a mean over photon energy.", "These are the figures of the magnetic order that is given, and can change much with that order. The plasma energy and colour can be far off if the moments are false. r²SCAN misplaces the f levels of La, so the transitions from or to them are unreliable.", "The lowest plasmon is taken as the first energy at which ε₁ rises through zero with an ε₂ under 2, or under 5 if that zero is sharp. The strongest peak of energy loss can lie far higher.", "The remaining notes are on the crystal's structure and ground state.", "r²SCAN can give a metal moments that are too large, or that the real one lacks, and can choose the wrong order."], "caution": "The crystal's structure or ground state is in some doubt; see the notes after the results.", "structure": {"cell": {"a": 6.96, "c": 3.835}, "sites": [["Rb", "2c", "1/3", "2/3", 0], ["La", "1b", 0, 0, 0.5], ["F", "3f", 0.2265, 0, 0], ["F", "3g", 0.6521, 0, 0.5]], "relaxed_in": "r²SCAN", "starting_structure": "a calculated one from the Alexandria database"}, "values": {"unscreened_plasma_energy_of_free_electrons_eV": 0.65, "least_unscreened_plasma_energy_over_polarisations_eV": 0.44, "polarisation_of_plasmon_and_onset": "along c", "lowest_plasmon_eV": 1.14, "interband_onset_eV": null, "width_of_clear_window_above_plasmon_eV": 9.05, "reflectance_percent": {"450 nm": 3, "550 nm": 2, "633 nm": 2, "650 nm": 2}, "permittivity_at_633_nm": {"ε1": 1.6, "ε2": 0.17}, "interband_ε2": {"0.5 eV": 11, "0.75 eV": 2.2, "1 eV": 0.79, "1.25 eV": 0.17, "1.5 eV": 0.06, "2 eV": 0.14, "3 eV": 0.0, "5 eV": 0.0}, "colour_CIELAB": {"L*": 15, "a*": -2, "b*": -7, "C*": 7}, "sunlight_absorbed_by_an_opaque_piece_percent": 90, "daylight_through_a_10_nm_film_percent": 99, "width_of_hyperbolic_range_eV": 0.0, "absorption_of_a_small_sphere_in_water_um2_per_um3": {"400 to 700 nm": 0.38, "700 to 1350 nm": 2.7}, "mean_interband_ε2_from_800_to_2500_nm": 1.7}, "ground_state": {"method": "r²SCAN", "program": "dft", "energy_above_hull_meV_per_atom": 68, "magnetic_order": "ferromagnetic", "kind_of_order_is_decided_in_this_method": false}, "notes_on_the_results": {"notes": ["The free electrons' plasma energy is 0.65 eV (0.4 across c and 0.9 along c). The plasmon is given for light polarised along c, where the crystal conducts best. With the transitions between bands, the lowest plasmon lies at 1.14 eV, where that polarisation's ε₁ rises through zero and ε₂, with the free electrons' part, is 0.31. By axis, the lowest plasmons are: 1.08 eV across c and 1.14 eV along c.", "For light polarised along c, the ε₂ of the transitions between bands is already over 1 at 0.3 eV, the lowest energy that is looked at, so no onset is given. But it falls under 1 higher up. Counting only energies below 5 eV, it stays there longest from 0.75 eV, and that stretch ends at 10.19 eV. It stays under 1 from the plasmon up to 10.19 eV, which is a clear window of 9.05 eV.", "Between 0.5 and 5 eV, a small sphere of it in water absorbs with its most prominent peak at 0.76 eV, where its cross-section for each volume is 37 μm² per μm³ and ε is −3.4 + 1.0i for the polarisation that absorbs most. The sphere's plasmon needs ε₁ near −3.5 and a small ε₂.", "From 0.3 eV, the lowest energy that is looked at, to 0.46 eV, ε₁ is negative for one polarisation and positive for another, and that is the widest of several such stretches. But to count as hyperbolic it has to be larger in size than ε₂ in both, and no such range is 0.05 eV wide. Within that stretch it comes nearest at 0.30 eV, where ε is 7.7 + 8.7i across c and −4.6 + 15i along c.", "The remaining notes are on the crystal's structure and ground state.", "Another structure of this formula, one built by analogy with a form of Rb₂TbF₆, in space group C2/c, lies 15 meV per atom below the crystal.", "The magnetic order is undecided, since the lowest states are too close to rank with confidence.", "The crystal's carriers and moments are those of holes in its anions' p bands. A functional without exact exchange spreads such holes too far, and so can a hybrid on the same symmetric structure. A real crystal would probably trap them, on single anions or in bonds between two, and not be a magnetic metal."]}, "run_times": {"this_property": ["r²SCAN single point with independent-particle optics (9 atoms, 768 k-points, 96 bands, k·p interpolation between the k-points, spin-polarised): 3.9 min on 4 vCPUs (Intel Xeon)."]}}